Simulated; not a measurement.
{"formula": "Sr2CeZrO6", "space_group": "P2_1/c", "property": "refractive index and optical absorption", "method": {"name": "r²SCAN by independent particles, moved to HSE06's gap, without excitons, local fields, phonons or spin–orbit coupling", "program": "dft", "known_error": "In our tests on 54 crystals with direct gaps over 1.2 eV, it missed the refractive index measured below the gap by 3% on average, while Abbe numbers were about a quarter too high, and absorption near the edge was often only half the measured."}, "notes": ["r²SCAN misplaces the f levels of Ce, so the transitions from or to them are unreliable.", "The onsets share the error of HSE06's gap. In our three tests on gaps that end in an empty f level, HSE06 without spin–orbit coupling lay 0 to 1.1 eV above the measured optical gap.", "Coordinates of k are in the reciprocal axes of the conventional cell.", "The remaining notes are on the crystal's structure and ground state.", "The gap in r²SCAN is typically 20 to 30% too narrow, by our tests."], "caution": "Some of these results are doubtful; see the notes after them.", "values": {"refractive_index_at_long_wavelengths": 1.99, "electronic_permittivity": 3.96, "refractive_index_at_589_nm": 2.04, "refractive_index_at_589_nm_by_polarisation": {"nearly perpendicular to the ab plane": 2.03, "along b": 2.04, "at 9° from a": 2.04}, "birefringence_at_long_wavelengths": 0.014, "birefringence_at_589_nm": 0.015, "abbe_number": 30, "onset_of_direct_absorption_at_1_per_μm_eV": 4.62, "onset_above_band_gap_eV": 0.28, "onset_of_direct_absorption_at_10_per_μm_eV": 4.69, "direct_absorption_at_589_nm_per_μm": 0, "efficiency_of_an_ideal_solar_cell_0.5_μm_thick_by_direct_absorption_percent": 0.0}, "structure": {"cell": {"a": 5.901, "b": 6.015, "c": 10.251, "beta": 124.98}, "sites": [["Sr", "4e", 0.2606, 0.0423, 0.7496], ["Ce", "2a", 0, 0, 0], ["Zr", "2d", 0.5, 0, 0.5], ["O", "4e", 0.165, 0.0329, 0.2587], ["O", "4e", 0.2636, 0.6993, 0.0488], ["O", "4e", 0.3543, 0.2146, 0.0515]], "relaxed_in": "r²SCAN", "starting_structure": "a calculated one from the Alexandria database"}, "ground_state": {"method": "r²SCAN", "program": "dft", "energy_above_hull_meV_per_atom": 23, "magnetic_order": "none"}, "notes_on_the_results": {"notes": ["Every transition is moved up by 1.67 eV, which makes the least direct gap 4.36 eV, as in HSE06. That is also its band gap, to within 0.02 eV.", "The transition across r²SCAN's least direct gap, at a point near k = (0.45, 0.01, −0.61), is forbidden or nearly so: its Kane energy 2|p|²/m is under 0.01 eV. No transition at that point up to 3.0 eV higher has a mean Kane energy of 1 eV.", "Up to 11 eV, the mean ε₂, smoothed by 0.1 eV, has peaks of 3.4 at 5.5 eV, 5.7 at 8.1 eV and 4.3 at 10.3 eV.", "Spin–orbit coupling, which is left out, narrows the band gap by 0.09 eV, and may move the onsets by as much."]}, "run_times": {"this_property": ["HSE06 single point with band energies (20 atoms, 36 k-points, bands at 12 k-points): 5.5 min on 16 vCPUs (Intel Xeon).", "r²SCAN single point with independent-particle optics (20 atoms, 60 k-points, 197 bands, k·p interpolation between the k-points): 2.1 min on 4 vCPUs (Intel Xeon).", "r²SCAN single point with independent-particle optics (20 atoms, 60 k-points, 1 k-point for the optics, 87 empty bands): 53 s on 4 vCPUs (Intel Xeon).", "Together these used 99 vCPU-minutes."]}}